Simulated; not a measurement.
{"film": "amorphous In–Ga oxide (In:Ga = 1:1)", "defect": "an oxygen vacancy", "method": "Plane-wave PAW DFT in VASP 6.6.1, with the potentials In_d, Ga_d_GW, Zn, O and H, at 450 eV, in a periodic amorphous cell of about 72 metal atoms, made self-consistent at the one k-point (¼, ¼, ¼). Each run begins with a rough one in PBEsol, which in a charged cell gives a BRMIX warning, as it starts from neutral atoms. Every run is a single point at a structure that r²SCAN relaxed in our DFT code, in a cell that a learned potential had quenched. A defect's structure is a minimum from a search about one site. It needn't be the lowest there, nor its charge the stable one. The cell has one defect for about 100 O, and a uniform background cancels any charge. Its O are matched to the perfect film's by the least movement, which also names any vacant site, and a distance from the defect is from the nearest of that site and its H. The O K edge is the absorption of X-rays by one O's 1s electron, in the dipole approximation, as the mean of three polarisations. The cell is made self-consistent, without spin, with a whole 1s electron or half of one taken from that O and from the cell, in the meta-GGA r²SCAN or LAK. With that density held, the empty levels are found at four special k-points. A line's energy is its level, plus the cost in total energy of the whole hole in the same functional, plus one constant for each method, which puts crystalline ZnO's highest peak at 537.6 eV, the median of seven published spectra, which span 1.1 eV. Lines are Gaussians, 1 eV wide at half height, and there are no vibrations or excitations of a second electron. Everything is for 528 to 548 eV. The edge is where the cross-section first reaches 0.25 Mb, the mean energy is weighted by it, and a peak is a maximum that stands out by 3% of the highest. An initial-state shift is the depth of r²SCAN's 1s level with no hole, less the mean in the perfect cell. For that, the levels of the half of the atoms that lie furthest from the defect are aligned with the perfect cell's. The O is the hydroxyl's, or at a vacancy the one within 4 Å whose level the vacancy changes most, up or down. It's compared with the O at the same site of the perfect film. A film's spectrum would be the mean over all its O. The initial-state shifts aren't corrected for the charged defect's periodic images or background. In, Ga and Zn count as bonded to O within 2.65, 2.35 and 2.5 Å, and to H within 2.45, 2.2 and 2.25, and H to O within 1.3.", "film's_making": "The film is modelled by 8 cubic, periodic and stoichiometric cells of 180 atoms, with no surface and no hydrogen of their own. A learned potential cooled each from a melt, at 10 K/ps from 1,900 to 700 K, at no pressure. r²SCAN relaxed the cells to zero pressure, though a cube keeps a shear stress of about 1 GPa, and aged them: it put a vacancy (neutral, and +2) or a proton at each O, or a hydride beside each metal atom, relaxed, undid that and relaxed again, and kept any form that was over 0.04 eV lower with no O–O or metal–metal bond. A wider search can still find lower ones. A sputtered or ALD film isn't made so, and its structure may differ.", "known_errors": "At three sites in r²SCAN with a whole hole, a 3×3×3 mesh in place of the four k-points changed the cross-section by 1% on average, and moved the edge and peaks by at most 0.1 eV, though a faint peak can come or go. No larger cell was tried, and no second code has repeated a spectrum.", "lab_check": "Six measured peaks of crystalline β-Ga₂O₃, In₂O₃ and Mg(OH)₂ were compared with our nearest ones. On the scale that we had fixed beforehand, from the highest peaks of ZnO and MgO, r²SCAN's with a whole hole were 1.0 eV off on average, or 30% of the peaks' spacing, which misses our bar of 15%. That matched different peaks of MgO, so after seeing the spectra we set the scale here on ZnO alone. On it the miss is 0.5 eV (15%) with a whole hole in either functional, which is no fresh test. Half a hole does as well on the oxides, but gives no separate first peak in the hydroxide. The heights weren't checked, and we found no measured spectrum of a film like these or of a defect.", "series": "O K edges: oxygen vacancies in amorphous In–Ga oxide (In:Ga = 1:1)", "cell": {"name": "cell 6, site 122", "atoms_with_no_defect": "In36 Ga36 O108", "side_Å": 13.23, "film's_density_g/cm³": 6.02}, "charge": "+2", "metals_about_the_vacant_site_in_the_perfect_film": "In3Ga", "atoms_within_4_Å_of_the_defect_or_described_below,_by_their_numbers_in_this_cell,_xyz_in_Å": "the vacant site: 0.00 0.00 0.00; O 138: 1.25 -1.43 0.31; O 106: 0.94 1.95 -0.26; In 10: 2.20 0.05 -0.84; In 16: -0.93 2.12 0.57; O 157: -2.25 0.91 -0.32; Ga 60: 0.63 -1.31 2.05; In 11: -2.14 -1.04 -1.07; O 123: 1.21 -1.15 -2.31; O 86: 1.36 0.30 2.50; O 125: -1.21 1.28 2.42; O 115: -1.01 -2.75 -0.94; Ga 42: 0.88 -2.87 -0.91; O 87: -1.11 -1.69 2.58; O 167: -1.71 -0.06 -2.96; In 26: -2.67 -0.11 2.28; In 32: 0.37 0.31 -3.58; O 104: 2.10 1.33 -2.66; O 155: -3.27 -1.56 0.78; O 91: 3.50 1.51 -0.22; In 13: 2.56 2.73 1.19", "about_this_form": ["The film doesn't go back once this defect is undone, so its changes include a lasting rearrangement."], "O": "atom 106", "is": "the most changed O within 4 Å", "neighbours_(and_how_many_O_each_metal_has)": "In at 2.05 Å (4 O), In at 2.16 Å (5 O), In at 2.31 Å (6 O), In at 2.35 Å (6 O)", "from_the_defect_Å": 2.18, "in_the_perfect_film": "In at 2.04 Å (5 O), In at 2.05 Å (6 O), In at 2.16 Å (5 O)", "moved_from_there_Å": 0.81, "initial-state_shift_in_r²SCAN_eV": 0.37, "of_which_the_change_from_the_perfect_film_eV": 0.8, "absorption_in_the_perfect_film": {"cross-section_in_Mb_at_every_0.5_eV_from_528_eV": {"r²SCAN, whole hole": "0.00 0.00 0.00 0.00 0.01 0.03 0.12 0.32 0.63 0.99 1.14 0.98 0.71 0.61 0.69 0.60 0.44 0.46 0.52 0.49 0.46 0.47 0.51 0.53 0.57 0.59 0.55 0.49 0.48 0.46 0.45 0.47 0.46 0.41 0.37 0.37 0.39 0.44 0.49 0.48 0.43", "r²SCAN, half a hole": "0.00 0.00 0.00 0.01 0.02 0.07 0.15 0.29 0.55 0.87 1.11 1.16 0.93 0.86 0.89 0.69 0.59 0.61 0.59 0.56 0.53 0.56 0.59 0.63 0.68 0.68 0.63 0.61 0.58 0.53 0.54 0.56 0.52 0.47 0.43 0.42 0.46 0.54 0.56 0.51 0.46", "LAK, whole hole": "0.00 0.00 0.00 0.00 0.01 0.04 0.14 0.34 0.67 1.01 1.10 0.93 0.69 0.63 0.69 0.56 0.40 0.43 0.50 0.47 0.43 0.45 0.49 0.50 0.53 0.57 0.54 0.50 0.49 0.46 0.44 0.46 0.46 0.40 0.37 0.37 0.40 0.45 0.49 0.46 0.41"}, "peaks_in_eV_(and_Mb)": {"r²SCAN, whole hole": "532.9 (1.14), 535.1 (0.70), 537.0 (0.52), 540.4 (0.59), 547.1 (0.49)", "r²SCAN, half a hole": "533.3 (1.18), 534.8 (0.90), 540.2 (0.69), 546.8 (0.57)", "LAK, whole hole": "532.9 (1.11), 535.0 (0.69), 537.0 (0.50), 540.5 (0.57), 547.0 (0.49)"}, "edge_eV": {"r²SCAN, whole hole": 531.36, "r²SCAN, half a hole": 531.37, "LAK, whole hole": 531.3}, "mean_energy_eV": {"r²SCAN, whole hole": 538.65, "r²SCAN, half a hole": 538.75, "LAK, whole hole": 538.63}}, "absorption_with_the_defect": {"cross-section_in_Mb_at_every_0.5_eV_from_528_eV": {"r²SCAN, whole hole": "0.00 0.00 0.00 0.00 0.00 0.02 0.09 0.23 0.54 0.98 1.25 1.15 0.86 0.64 0.60 0.62 0.57 0.54 0.54 0.59 0.59 0.54 0.53 0.50 0.45 0.44 0.44 0.48 0.51 0.51 0.46 0.40 0.38 0.34 0.32 0.32 0.30 0.29 0.31 0.33 0.35", "r²SCAN, half a hole": "0.00 0.00 0.00 0.00 0.01 0.04 0.12 0.28 0.56 0.96 1.25 1.22 1.03 0.85 0.80 0.76 0.69 0.64 0.68 0.76 0.71 0.67 0.65 0.61 0.57 0.53 0.53 0.58 0.63 0.61 0.54 0.49 0.44 0.39 0.39 0.36 0.34 0.34 0.35 0.36 0.39", "LAK, whole hole": "0.00 0.00 0.00 0.00 0.01 0.04 0.12 0.27 0.59 1.02 1.21 1.07 0.83 0.64 0.59 0.62 0.56 0.51 0.51 0.54 0.53 0.49 0.49 0.46 0.43 0.42 0.44 0.49 0.52 0.51 0.45 0.39 0.38 0.34 0.32 0.32 0.30 0.29 0.30 0.32 0.34"}, "peaks_in_eV_(and_Mb)": {"r²SCAN, whole hole": "533.1 (1.26), 537.7 (0.61), 542.2 (0.51)", "r²SCAN, half a hole": "533.2 (1.27), 537.5 (0.76), 542.1 (0.63)", "LAK, whole hole": "533.0 (1.21), 537.7 (0.55), 542.0 (0.52)"}, "edge_eV": {"r²SCAN, whole hole": 531.55, "r²SCAN, half a hole": 531.42, "LAK, whole hole": 531.45}, "mean_energy_eV": {"r²SCAN, whole hole": 538.17, "r²SCAN, half a hole": 538.25, "LAK, whole hole": 538.12}}, "change_from_the_perfect_film_eV": {"edge": {"r²SCAN, whole hole": 0.2, "r²SCAN, half a hole": 0.05, "LAK, whole hole": 0.15}, "mean energy": {"r²SCAN, whole hole": -0.47, "r²SCAN, half a hole": -0.49, "LAK, whole hole": -0.5}}, "run_times": ["r²SCAN ground state, with core levels and field gradients, in VASP, 2 runs (179 to 180 atoms): 664 to 696 s each on 16 vCPUs (AMD EPYC).", "r²SCAN single point with a core hole, and its absorption at that density, in VASP, 2 runs (179 to 180 atoms): 2,102 to 3,229 s each on 16 vCPUs (AMD EPYC).", "r²SCAN single point with half a core hole, and its absorption at that density, in VASP, 2 runs (179 to 180 atoms): 2,232 to 3,338 s each on 16 vCPUs (AMD EPYC, Intel Xeon).", "LAK single point with a core hole, and its absorption at that density, in VASP, 2 runs (179 to 180 atoms): 2,044 to 2,607 s each on 16 vCPUs (Intel Xeon).", "LAK ground state, with core levels and field gradients, in VASP, 2 runs (179 to 180 atoms): 982 to 1,495 s each on 16 vCPUs (AMD EPYC)."]}